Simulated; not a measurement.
{"film": "amorphous SrTiO₃", "guest": "Au", "charge": "+1", "method": "Plane-wave PAW DFT in our DFT code, at Γ, in fixed periodic cells with one added atom of the guest. Many starts were proposed by a learned potential, and r²SCAN found every structure here, with a cutoff of 330 eV, coarse grids and a held total spin. Energies are single points at those structures, with a free spin and the program's search for lower electronic states, in r²SCAN, r²SCAN+rVV10 and PBEsol at 570 eV, and in HSE06 and DD-PBE0 at 510 eV. (The cutoffs are smooth, and the program's warnings quote their upper ends, 10% higher.) Another method may prefer another site, spin or path than r²SCAN's. DD-PBE0 is PBE0 with 1/ε∞ of exact exchange, here 0.26. A full shell with a wide gap was tested for a magnetic state only in r²SCAN. There is no spin–orbit coupling, and no thermal or zero-point term. A cell's highest filled and lowest empty Kohn–Sham levels are given where they lie at the guest, shifted for its images, which can put them outside the gap.", "cells": "The film is modelled by 6 periodic cells, with no surface, which were chosen from 8 for a low energy and a wide gap. First the learned potential PET-MAD-S 1.6 quenched them from the melt at a median rate of about 60 K/ps, with springs to keep hot anions from pairing. r²SCAN, in an earlier build of our DFT code, then aged each by keeping whichever of over 100 local disturbances lowered it, and r²SCAN+rVV10 relaxed it to zero stress. This record uses 2 of them.", "check_against_measurements": "This film and charge haven't been checked. In the method's main check, which it missed, singly charged ions' barriers in SiO₂ and As₂Se₃ were about a quarter too low. Six looser comparisons were from 56% too low to 31% too high, and four disputed or doubtful measurements were missed by factors of 2 to 9.", "known_errors": "Cells' barriers scatter by a median 21% of their mean. A missed chain leaves a barrier too high, and a missed site too low. Searched twice as hard from another seed, 11 barriers under 2.8 eV moved by a mean of 7% (37% at worst). Higher ones are usually too high: 11 moved by a mean of 12% (39% at worst), mostly downwards. The RPA, at r²SCAN's structures, differed from 113 full shells' barriers by a mean of 4%, and VASP's r²SCAN from 14 barriers by 1%. In cells four times as large, 9 barriers at charge +1 moved by a mean of 1.4%, and 3 other saddles weren't found again. Real films have rarer and deeper traps, and other defects, than a few small cells do.", "film_alone": {"atoms_in_a_cell": {"O": 63, "Sr": 21, "Ti": 21}, "density_g_per_cm3": 4.22, "r²SCAN_permittivity_at_Γ_as_a_median_of_three_cells": {"static": 15.32, "optical": 3.8}, "gap_at_Γ_eV": {"r²SCAN": 3.57, "r²SCAN+rVV10": 3.56, "PBEsol": 3.17, "HSE06": 4.8, "DD-PBE0": 5.67}}, "definitions": "A cell's barrier is the highest top on the lowest chain of hops found that takes the guest from its lowest site to a site at least 10 Å away, and counts from the lowest site. The search, in r²SCAN, pulled the guest from the low sites in many directions, ran elastic bands between some of them, converged the saddles that mattered, and relaxed to both sides of each. The other methods were run only at the first site and r²SCAN's one or two highest tops, so they can miss their own highest. It's that atom's own barrier, with no field and no other defect. The charge is the whole cell's, and the barrier has no correction for its images. The film's strain energy is that of its atoms as they stand, with the guest taken away, over the untouched film. Its lasting change compares the last site with the first, each emptied and relaxed. Two of the film's atoms count as bonded up to 0.33 Å over their covalent radii's sum, unless both are Si, Ge, B or P and they share two or more N, O or C neighbours. A bond is listed as broken or made only if their distance also changes by over 0.5 Å, and a metal's contacts with metals, Si or Ge aren't listed.", "this_charge's_mean_energy_over_the_stablest_at_mid-gap_eV": {"r²SCAN": 0.0, "HSE06": 0.0}, "mean_barrier_eV": {"r²SCAN": 1.88, "r²SCAN+rVV10": 1.88, "PBEsol": 1.75, "HSE06": 1.9, "DD-PBE0": 1.9}, "methods_spread_percent_of_r²SCAN's": 8, "methods_agree_on_the_cells'_order": true, "rates": {"about": "log₁₀ of the rate a second of such a move, from each method's mean barrier, with an assumed prefactor of 10¹³ a second, no field, and the film and the charge unchanged. An error of 0.2 eV is 1.5 powers of ten at 400 °C.", "100 °C": {"r²SCAN": -12.4, "r²SCAN+rVV10": -12.4, "PBEsol": -10.6, "HSE06": -12.7, "DD-PBE0": -12.7, "r²SCAN's_slowest_and_fastest_cells": [-13.6, -11.3]}, "400 °C": {"r²SCAN": -1.1, "r²SCAN+rVV10": -1.1, "PBEsol": -0.1, "HSE06": -1.2, "DD-PBE0": -1.2, "r²SCAN's_slowest_and_fastest_cells": [-1.7, -0.5]}}, "by_cell": {"cell 1": {"search": "182 pulls and 12 bands met 88 sites and 10 converged saddles, in 4,950 force calls, of which the last 3,889 gained little or nothing.", "barrier_eV": {"r²SCAN": 1.97, "r²SCAN+rVV10": 1.98, "PBEsol": 1.81, "HSE06": 1.93, "DD-PBE0": 1.93}, "r²SCAN": {"lowest_site": {"film's_bonds_changed": {"made": {"Sr–O": 1}}, "neighbours_Å": "O 1.97, O 1.98, Sr 3.06, Sr 3.11, Sr 3.25", "guest's_Bader_charge_e": 0.29, "cell's_moment_μB": 0, "highest_filled_level": {"over_the_film's_valence_edge_eV": 0.05, "share_on_the_guest": 0.35}, "film's_strain_energy_eV": 1.34, "atoms_within_3.6_Å_of_the_guest_xyz": "O 0.15 -1.44 1.34; O -0.15 1.45 -1.34; O -1.35 -1.97 -1.60; Ti 1.52 2.36 -0.74; Ti -0.57 -0.68 2.84; O -1.76 0.75 2.31; O 1.01 2.72 0.90; Sr -2.42 1.85 0.27; O 2.81 0.98 -0.74; Sr 0.32 -0.75 -3.00; Sr 2.76 0.07 1.72; Sr 0.67 -3.18 -0.30; O 0.73 0.45 3.33; Ti -2.75 -0.94 -2.10"}, "highest_top": {"distance_from_the_lowest_site_Å": 5.6, "film's_bonds_changed_since_then": {"broken": {"Sr–O": 3}, "made": {"Sr–O": 3}}, "neighbours_Å": "O 2.06, O 2.17, O 2.25, Sr 2.83, Sr 2.97", "guest's_Bader_charge_e": 0.34, "cell's_moment_μB": 0, "highest_filled_level": {"over_the_film's_valence_edge_eV": 0.3, "share_on_the_guest": 0.41}, "film's_strain_energy_eV": 1.87, "atoms_within_3.6_Å_of_the_guest_xyz": "O 1.27 0.25 -1.60; O -2.08 0.45 0.45; O -0.03 -0.62 2.16; Ti 2.25 1.40 -0.36; Sr -0.65 -1.66 -2.19; O 1.42 2.43 0.88; Sr -0.69 1.87 2.20; O -1.96 -2.18 0.89; O 0.68 -3.14 -0.61; Ti -0.95 -2.12 2.34; Sr 2.86 -1.66 -1.12; Ti -3.38 -0.74 0.83"}, "hops": [{"top_eV": 1.38, "neighbours_at_the_top_Å": "O 2.12, O 2.39, O 2.53, O 2.62, Sr 2.93, Ti 3.40", "next_site_eV": 0.6, "neighbours_there_Å": "O 1.99, O 2.03", "guest_moves_Å": 3.9, "film's_largest_move_Å": 0.6, "lesser_sites_passed": 3}, {"top_eV": 1.97, "neighbours_at_the_top_Å": "O 2.06, O 2.17, O 2.25, Sr 2.83, Sr 2.97", "next_site_eV": 0.25, "neighbours_there_Å": "O 2.01, O 2.04, Sr 3.12, Sr 3.27, Sr 3.31", "guest_moves_Å": 4.7, "film's_largest_move_Å": 0.7, "lesser_sites_passed": 2}, {"top_eV": 1.61, "neighbours_at_the_top_Å": "O 2.18, O 2.22, Sr 2.96, Sr 3.04, Sr 3.10, Sr 3.37", "next_site_eV": 0.55, "neighbours_there_Å": "O 1.96, O 2.03, Sr 2.84, Sr 3.06", "guest_moves_Å": 2.3, "film's_largest_move_Å": 0.8}, {"top_eV": 1.2, "neighbours_at_the_top_Å": "O 2.02, O 2.37, Sr 2.99, Sr 3.02", "next_site_eV": 0.42, "neighbours_there_Å": "O 2.02, O 2.07, Sr 2.95", "guest_moves_Å": 1.6, "film's_largest_move_Å": 0.6}, {"top_eV": 1.06, "neighbours_at_the_top_Å": "O 2.07, O 2.38, O 2.54, O 2.61, Sr 3.10, Sr 3.13", "next_site_eV": 0.14, "neighbours_there_Å": "O 2.01, O 2.03, Sr 2.94, Sr 3.39", "guest_moves_Å": 2.1, "film's_largest_move_Å": 0.6, "lesser_sites_passed": 1}, {"top_eV": 1.46, "neighbours_at_the_top_Å": "O 2.02, O 2.43, O 2.48, Sr 2.83", "next_site_eV": 0.68, "neighbours_there_Å": "O 1.98, O 2.02, Sr 2.87", "guest_moves_Å": 2.2, "film's_largest_move_Å": 0.9}], "film's_bonds_changed_at_the_end": {"broken": {"Sr–O": 2}, "made": {"Sr–O": 2}}, "lasting_change_in_the_film_eV": 0.0}}, "cell 2": {"search": "620 pulls and 15 bands met 186 sites and 64 converged saddles, in 17,109 force calls, of which the last 3,608 gained little or nothing.", "barrier_eV": {"r²SCAN": 1.8, "r²SCAN+rVV10": 1.78, "PBEsol": 1.69, "HSE06": 1.87, "DD-PBE0": 1.87}, "r²SCAN": {"lowest_site": {"film's_bonds_changed": {"broken": {"Sr–O": 3, "Ti–O": 1}, "made": {"Sr–O": 4}}, "neighbours_Å": "O 1.99, O 2.03, Sr 2.90, Ti 2.95", "guest's_Bader_charge_e": 0.3, "cell's_moment_μB": 0, "film's_strain_energy_eV": 1.28, "atoms_within_3.6_Å_of_the_guest_xyz": "O 1.75 0.37 -0.85; O -1.87 -0.04 0.78; O -0.35 -2.47 1.24; Sr -1.54 2.06 -1.33; Ti 1.32 -1.82 1.91; Ti -2.12 -1.82 1.27; O -0.10 1.02 -2.95; Ti 1.57 1.42 -2.42; O 0.88 2.12 2.33; O 2.47 -0.31 2.20; Sr -1.52 1.73 2.62; O 0.14 -0.53 3.45; O 2.32 -2.56 0.58; O -0.98 3.34 0.60; Sr 3.03 1.75 0.81"}, "highest_top": {"distance_from_the_lowest_site_Å": 8.2, "film's_bonds_changed_since_then": {"broken": {"Sr–O": 10}, "made": {"Sr–O": 9, "Ti–O": 3}}, "neighbours_Å": "O 2.04, O 2.26, O 2.46, Sr 3.00, Sr 3.50", "guest's_Bader_charge_e": 0.39, "cell's_moment_μB": 0, "highest_filled_level": {"over_the_film's_valence_edge_eV": 0.41, "share_on_the_guest": 0.41}, "film's_strain_energy_eV": 2.66, "atoms_within_3.6_Å_of_the_guest_xyz": "O -0.92 -1.78 0.36; O 0.42 1.01 -1.98; O 1.40 1.84 0.84; O -2.57 1.02 -0.20; Sr 1.36 -2.07 1.70; Ti 2.94 0.80 0.75; Sr 0.13 3.14 -0.84; O 3.11 -0.96 0.50; Sr -3.25 -1.26 0.09; Sr 2.35 -2.12 -1.50; O -1.29 3.07 1.17; O 3.18 0.97 -1.33"}, "hops": [{"top_eV": 1.48, "neighbours_at_the_top_Å": "O 2.04, O 2.25, O 2.46, Ti 2.72, Sr 2.80", "next_site_eV": -0.01, "neighbours_there_Å": "O 1.97, O 1.97, Sr 2.92, Ti 2.95", "guest_moves_Å": 3.6, "film's_largest_move_Å": 1.1, "lesser_sites_passed": 2}, {"top_eV": 1.49, "neighbours_at_the_top_Å": "O 2.08, O 2.31, O 2.55, Sr 2.78, Sr 2.80", "next_site_eV": 0.04, "neighbours_there_Å": "O 1.95, O 1.98, Sr 2.94, Sr 3.02", "guest_moves_Å": 4.1, "film's_largest_move_Å": 1.7, "lesser_sites_passed": 5}, {"top_eV": 1.39, "neighbours_at_the_top_Å": "O 2.13, O 2.18, O 2.42, O 2.53, Ti 2.58, Sr 3.00", "next_site_eV": 0.15, "neighbours_there_Å": "O 1.96, O 2.02, O 2.57, Sr 3.07, Sr 3.08", "guest_moves_Å": 3.1, "film's_largest_move_Å": 1.5, "lesser_sites_passed": 1}, {"top_eV": 1.53, "neighbours_at_the_top_Å": "O 2.00, O 2.27, O 2.44, Ti 2.62, Sr 3.15, Sr 3.22", "next_site_eV": 0.18, "neighbours_there_Å": "O 1.97, O 1.98, Sr 2.92, Sr 3.19", "guest_moves_Å": 3.7, "film's_largest_move_Å": 1.7, "lesser_sites_passed": 8}, {"top_eV": 1.8, "neighbours_at_the_top_Å": "O 2.04, O 2.26, O 2.46, Sr 3.00, Sr 3.50", "next_site_eV": 0.58, "neighbours_there_Å": "O 2.04, O 2.06, Sr 3.04, Sr 3.26, Sr 3.56", "guest_moves_Å": 2.9, "film's_largest_move_Å": 2.1, "lesser_sites_passed": 2}, {"top_eV": 1.78, "neighbours_at_the_top_Å": "O 1.99, O 2.49, Sr 3.09, Sr 3.13", "next_site_eV": 0.64, "neighbours_there_Å": "O 1.97, O 2.05, Sr 2.97", "guest_moves_Å": 1.8, "film's_largest_move_Å": 1.8}], "film's_bonds_changed_at_the_end": {"broken": {"Sr–O": 10}, "made": {"Sr–O": 10, "Ti–O": 2}}, "lasting_change_in_the_film_eV": 0.0}}}, "run_times": ["further relaxations at one charge, in r²SCAN at the searches' cutoff, in our DFT code, 2 runs (106 atoms): 56 to 102 s each on one H100.", "a stretch of the search for hops, in r²SCAN at the searches' cutoff, in our DFT code, 4 runs (106 atoms): 508 to 900 s each on one H100.", "bands that could complete a lower chain, in r²SCAN at the searches' cutoff, in our DFT code, 3 runs (106 atoms): 33 to 44 s each on one H100.", "single points in r²SCAN, with the search for lower states, in our DFT code, 6 runs (105 to 106 atoms): 279 to 936 s each on 8 vCPUs (AMD EPYC 9755).", "single points in r²SCAN, then r²SCAN+rVV10, then PBEsol, with the search for lower states, in our DFT code, 5 runs (106 atoms): 187 to 268 s each on 8 vCPUs (AMD EPYC 9755).", "single points in HSE06, then DD-PBE0, with the search for lower states, in our DFT code, 5 runs (106 atoms): 18 to 33 s each on one H100.", "relaxations of the film with the guest taken out, in r²SCAN at the searches' cutoff, in our DFT code, 2 runs (105 atoms): 366 to 379 s each on 4 vCPUs (AMD EPYC 9755)."]}